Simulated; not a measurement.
{"formula": "Mg(HSeO3)2", "space_group": "P2_1/c", "property": "elastic stiffness", "method": {"name": "r²SCAN, from the stresses under strains of about 1% with the atoms relaxed, at 0 K", "program": "dft", "known_error": "In our tests of r²SCAN on semiconductors and insulators without moments, the bulk modulus was typically 6% from the measured one (167 crystals), and the shear modulus 4%, mostly too high (57)."}, "notes": ["The constants are the independent ones, in Voigt's notation, with x along a and y in the plane of a and b.", "The first three moduli are a polycrystal's, as Hill's means of Reuss's and Voigt's bounds, and they give the sound speeds and the Debye temperature. The hydrostatic bulk modulus is a single crystal's, in the limit of zero pressure. The minimum conductivity is Cahill's estimate of what vibrations alone would carry in the same solid fully disordered, at high temperature, and isn't the crystal's.", "An elastically stable crystal can still have unstable vibrations.", "The remaining notes are on the crystal's structure and ground state.", "The gap in r²SCAN is typically 20 to 30% too narrow, by our tests."], "structure": {"cell": {"a": 5.575, "b": 5.26, "c": 10.551, "beta": 120.91}, "sites": [["Mg", "2a", 0, 0, 0], ["H", "4e", 0.2965, 0.0394, 0.5273], ["Se", "4e", 0.3226, 0.6825, 0.3349], ["O", "4e", 0.1747, 0.5751, 0.7203], ["O", "4e", 0.2572, 0.7474, 0.4714], ["O", "4e", 0.314, 0.2166, 0.5675]], "relaxed_in": "r²SCAN", "starting_structure": "a measured one from the Crystallography Open Database"}, "values": {"bulk_modulus_GPa": 42.0, "shear_modulus_GPa": 27.6, "young_modulus_GPa": 68.0, "poisson_ratio": 0.23, "elastically_stable": true, "elastic_constants_GPa": {"C11": 97.1, "C12": 15.7, "C13": 21.2, "C22": 58.8, "C23": 40.5, "C33": 71.2, "C44": 45.1, "C55": 38.5, "C66": 21.5, "C15": 2.0, "C25": -3.9, "C35": 1.2, "C46": 0.8}, "density_g_per_cm3": 3.51, "hydrostatic_bulk_modulus_GPa": 41.6, "bulk_modulus_bounds_GPa": [41.6, 42.4], "shear_modulus_bounds_GPa": [24.3, 31.0], "universal_anisotropy_index": 1.4, "bulk_over_shear_modulus": 1.52, "young_moduli_along_x_y_z_GPa": [90.3, 35.1, 41.8], "linear_compressibilities_along_x_y_z_per_TPa": [7.27, 11.4, 5.39], "longitudinal_sound_speed_km_per_s": 4.74, "transverse_sound_speed_km_per_s": 2.81, "mean_sound_speed_km_per_s": 3.11, "debye_temperature_K": 404, "minimum_lattice_thermal_conductivity_W_per_m_K": 1.1}, "ground_state": {"method": "r²SCAN", "program": "dft", "energy_above_hull_meV_per_atom": 0, "magnetic_order": "none"}, "run_times": {"this_property": ["r²SCAN relaxation in a fixed cell for the elastic constants, 9 runs (22 atoms, 72 k-points): from 10 s (2 steps) to 30 s (7 steps) on 16 vCPUs (AMD EPYC), summing to 3.3 min."]}}